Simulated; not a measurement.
{"formula": "Sc2AsS", "space_group": "R-3m", "property": "phonon-limited electrical resistivity", "method": {"name": "Harmonic phonons and their coupling to the electrons by linear response in r²SCAN, without spin–orbit coupling, and then the Boltzmann equation, whose result our own script scales to the converged plasma energy", "program": "dft", "known_error": "In our tests it gave 0.35 to 1.6 times the measured resistivities of 37 compounds, and typically 0.85 times."}, "notes": ["The mesh of phonons stands for a supercell 13 Å wide. The electrons' smearing of 0.4 eV, with which the phonons were calculated, can hide a weak charge-density wave. For the sums over the Fermi surface, the phonons and their coupling were interpolated onto a much denser mesh.", "The resistivity that is given without an axis is the inverse of the conductivity's mean over directions, the mean free path is a mean too, and the plasma energy a root mean square.", "In our tests on 20 superconductors, λ in r²SCAN was typically 1.5 times the value inferred from experiment."], "caution": "Some of these results are doubtful; see the notes after them.", "values": {"resistivity_300K_microohm_cm": 19, "resistivity_by_axis_300K_microohm_cm": {"a": 19, "c": 18}, "resistivity_rise_300K_percent_per_K": 0.38, "resistivity_77K_microohm_cm": 2.0, "resistivity_of_8nm_wire_along_best_of_three_axes_300K_microohm_cm": 37, "current_weighted_mean_free_path_300K_nm": 7.9, "drude_lifetime_300K_fs": 11, "electronic_thermal_conductivity_by_wiedemann_franz_300K_W_per_m_K": 39, "plasma_energy_eV": 4.9, "plasma_energy_by_axis_eV": {"a": 4.8, "c": 5.1}, "root_mean_square_fermi_speed_1e6_m_per_s": 0.69, "states_of_both_spins_at_fermi_level_per_eV_per_atom": 0.37, "electron_phonon_coupling_lambda": 0.32, "transport_electron_phonon_coupling": 0.41, "phonon_energy_below_which_half_of_the_transport_coupling_lies_meV": 24, "phonon_energy_below_which_half_of_the_resistivity_at_77K_lies_meV": 22}, "structure": {"cell": {"a": 3.784, "c": 18.509}, "sites": [["Sc", "6c", 0, 0, 0.2496], ["As", "3a", 0, 0, 0], ["S", "3b", 0, 0, 0.5]], "relaxed_in": "r²SCAN", "starting_structure": "a calculated one from the Alexandria database"}, "ground_state": {"method": "r²SCAN", "program": "dft", "energy_above_hull_meV_per_atom": 6, "magnetic_order": "none"}, "notes_on_the_results": {"notes": ["In μΩ cm, the resistivity is 1207 times the transport coupling, λ_tr, over the square of the plasma energy in eV, times 0.93 for how fully 300 K excites the phonons, and times 0.98 for the rest: the current favours the states that scatter least, and the bands change within kT of the Fermi level. The rise with temperature and the value at 77 K are by Ziman's formula, which at 77 K lay 10 to 80% above the full Boltzmann equation in our tests.", "The wire is a square one along c, the best of three directions at right angles, whose walls scatter every electron diffusely. Wires in other directions may differ: in our two tests on cubic metals, they gave up to 7% more in NiAl, and about twice as much in ReO₃.", "The mean free path isn't scaled to the converged plasma energy, and its convergence with the mesh for the Fermi surface wasn't checked. With an eighth of the points on the mesh for the Fermi surface, the resistivity comes out within 1%, and the wire's differs by under 1%. The full mesh's density of states is within 3% of the converged one. The phonons' own mesh wasn't refined. The phonons were calculated directly at none of the wavevectors that would double the primitive cell, so an instability there could be missed."]}, "run_times": {"this_property": ["r²SCAN single point (4 atoms, 108 k-points): 2 s on 4 vCPUs (Intel Xeon 6975P-C).", "r²SCAN relaxation, 2 runs (4 atoms, 3 steps): 8 s (500 k-points) and 24 s (2,916 k-points) on 4 vCPUs (Intel Xeon).", "r²SCAN DFPT electron–phonon coupling with its ground state, Boltzmann resistivity and Eliashberg equations (4 atoms, 675 k-points, 25-point q-mesh, 12,800-point fine k- and q-mesh): 24 min on 16 vCPUs (AMD EPYC).", "Together these used 6.4 vCPU-hours."]}}